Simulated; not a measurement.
{"formula": "C14H19N2O2", "space_group": "Cc", "property": "electric field gradients and quadrupole couplings", "method": {"name": "r²SCAN+rVV10", "program": "dft", "known_error": "In our tests on 74 crystals, none a known magnet or with a U, 83 quadrupole couplings lay typically 10% from the measured ones, but small ones can be far off, and in four salts with nearly degenerate d orbitals Fe's Mössbauer splittings were mostly 1.6 to 3 times too large."}, "notes": ["The gradients are for atoms at rest. Vzz is the tensor's principal value of largest size. A coupling is the size of eQVzz/h, for the isotope's tabulated quadrupole moment Q (Stone, IAEA, INDC(NDS)-0833, 2021). A site's number counts its element's sites in the structure's order.", "The gradients are those of the magnetic state, whose order, uneven filling of the orbitals or slight distortion can give a site a gradient or an asymmetry that the structure's symmetry forbids. Where it makes a site's atoms differ, the largest is given. An NQR line leaves out the hyperfine field of that order, which would split it.", "Our tests had no ²H, and no ¹⁴N in a molecule. Where water or a CH₃, NH₃ or NH₄ group turns, a measured coupling is an average, and can be far smaller.", "The remaining notes are on the crystal's structure and ground state.", "r²SCAN+rVV10 can choose the wrong magnetic order, or give one to a crystal that really has none."], "caution": "Some of these results are doubtful; see the notes after them.", "structure": {"cell": {"a": 13.946, "b": 8.459, "c": 10.971, "beta": 89.45}, "sites": [["C", "4a", 0, 0.0439, 0], ["C", "4a", 0.0069, 0.3261, 0.3606], ["C", "4a", 0.0486, 0.0552, 0.4008], ["C", "4a", 0.0799, 0.4205, 0.5583], ["C", "4a", 0.0962, 0.3391, 0.4357], ["C", "4a", 0.1019, 0.0501, 0.8095], ["C", "4a", 0.1801, 0.4145, 0.3663], ["C", "4a", 0.2791, 0.2653, 0.068], ["C", "4a", 0.339, 0.1852, 0.1637], ["C", "4a", 0.35, 0.2442, 0.7197], ["C", "4a", 0.3778, 0.0861, 0.7356], ["C", "4a", 0.4007, 0.3664, 0.7729], ["C", "4a", 0.4557, 0.0497, 0.8103], ["C", "4a", 0.4809, 0.3306, 0.8416], ["H", "4a", 0.0232, 0.3619, 0.6101], ["H", "4a", 0.0526, 0.1169, 0.0471], ["H", "4a", 0.0517, 0.1338, 0.7694], ["H", "4a", 0.0597, 0.4561, 0.0443], ["H", "4a", 0.1341, 0.0201, 0.2365], ["H", "4a", 0.1456, 0.417, 0.6116], ["H", "4a", 0.1588, 0.1149, 0.8556], ["H", "4a", 0.1674, 0.4589, 0.855], ["H", "4a", 0.1886, 0.3611, 0.2764], ["H", "4a", 0.2464, 0.3977, 0.4167], ["H", "4a", 0.2784, 0.3921, 0.0844], ["H", "4a", 0.2059, 0.2194, 0.0666], ["H", "4a", 0.2764, 0.0192, 0.6123], ["H", "4a", 0.289, 0.2686, 0.6618], ["H", "4a", 0.311, 0.2435, -0.0219], ["H", "4a", 0.3799, 0.4885, 0.7584], ["H", "4a", 0.4471, 0.3781, 0.4584], ["H", "4a", 0.4643, 0.4685, 0.0671], ["H", "4a", 0.4761, 0.0721, 0.3244], ["O", "4a", 0.1911, 0.1244, 0.513], ["O", "4a", 0.3958, 0.2584, 0.2275], ["N", "4a", 0.117, 0.1686, 0.4564], ["N", "4a", 0.3264, 0.0263, 0.1693]], "relaxed_in": "r²SCAN+rVV10", "starting_structure": "a measured one from the Crystallography Open Database"}, "values": {"sites": {"C1": {"Vzz_1e21_V_per_m2": 0.92, "asymmetry": 0.32}, "C2": {"Vzz_1e21_V_per_m2": 2.58, "asymmetry": 0.46}, "C3": {"Vzz_1e21_V_per_m2": 2.87, "asymmetry": 0.03}, "C4": {"Vzz_1e21_V_per_m2": 0.93, "asymmetry": 0.48}, "C5": {"Vzz_1e21_V_per_m2": 2.73, "asymmetry": 0.05}, "C6": {"Vzz_1e21_V_per_m2": 1.02, "asymmetry": 0.31}, "C7": {"Vzz_1e21_V_per_m2": 0.88, "asymmetry": 0.28}, "C8": {"Vzz_1e21_V_per_m2": 0.77, "asymmetry": 0.35}, "C9": {"Vzz_1e21_V_per_m2": 3.42, "asymmetry": 0.59}, "C10": {"Vzz_1e21_V_per_m2": 2.19, "asymmetry": 0.36}, "C11": {"Vzz_1e21_V_per_m2": -2.96, "asymmetry": 0.17}, "C12": {"Vzz_1e21_V_per_m2": 3.1, "asymmetry": 0.15}, "C13": {"Vzz_1e21_V_per_m2": 2.15, "asymmetry": 0.41}, "C14": {"Vzz_1e21_V_per_m2": 2.15, "asymmetry": 0.53}, "H1": {"Vzz_1e21_V_per_m2": 2.76, "asymmetry": 0.03, "isotope": "2H", "quadrupole_coupling_size_MHz": 0.191, "highest_NQR_line_MHz": 0.145}, "H2": {"Vzz_1e21_V_per_m2": 2.84, "asymmetry": 0.03, "isotope": "2H", "quadrupole_coupling_size_MHz": 0.196, "highest_NQR_line_MHz": 0.148}, "H3": {"Vzz_1e21_V_per_m2": 2.74, "asymmetry": 0.02, "isotope": "2H", "quadrupole_coupling_size_MHz": 0.189, "highest_NQR_line_MHz": 0.143}, "H4": {"Vzz_1e21_V_per_m2": 2.8, "asymmetry": 0.03, "isotope": "2H", "quadrupole_coupling_size_MHz": 0.194, "highest_NQR_line_MHz": 0.147}, "H5": {"Vzz_1e21_V_per_m2": 2.84, "asymmetry": 0.04, "isotope": "2H", "quadrupole_coupling_size_MHz": 0.196, "highest_NQR_line_MHz": 0.149}, "H6": {"Vzz_1e21_V_per_m2": 2.82, "asymmetry": 0.03, "isotope": "2H", "quadrupole_coupling_size_MHz": 0.195, "highest_NQR_line_MHz": 0.148}, "H7": {"Vzz_1e21_V_per_m2": 2.8, "asymmetry": 0.03, "isotope": "2H", "quadrupole_coupling_size_MHz": 0.193, "highest_NQR_line_MHz": 0.147}, "H8": {"Vzz_1e21_V_per_m2": 2.8, "asymmetry": 0.03, "isotope": "2H", "quadrupole_coupling_size_MHz": 0.193, "highest_NQR_line_MHz": 0.147}, "H9": {"Vzz_1e21_V_per_m2": 2.84, "asymmetry": 0.03, "isotope": "2H", "quadrupole_coupling_size_MHz": 0.196, "highest_NQR_line_MHz": 0.149}, "H10": {"Vzz_1e21_V_per_m2": 2.79, "asymmetry": 0.03, "isotope": "2H", "quadrupole_coupling_size_MHz": 0.193, "highest_NQR_line_MHz": 0.146}, "H11": {"Vzz_1e21_V_per_m2": 2.86, "asymmetry": 0.03, "isotope": "2H", "quadrupole_coupling_size_MHz": 0.198, "highest_NQR_line_MHz": 0.15}, "H12": {"Vzz_1e21_V_per_m2": 2.81, "asymmetry": 0.04, "isotope": "2H", "quadrupole_coupling_size_MHz": 0.194, "highest_NQR_line_MHz": 0.147}, "H13": {"Vzz_1e21_V_per_m2": 3.19, "asymmetry": 0.21, "isotope": "2H", "quadrupole_coupling_size_MHz": 0.22, "highest_NQR_line_MHz": 0.177}, "H14": {"Vzz_1e21_V_per_m2": 2.81, "asymmetry": 0.09, "isotope": "2H", "quadrupole_coupling_size_MHz": 0.194, "highest_NQR_line_MHz": 0.15}, "H15": {"Vzz_1e21_V_per_m2": 2.73, "asymmetry": 0.02, "isotope": "2H", "quadrupole_coupling_size_MHz": 0.189, "highest_NQR_line_MHz": 0.143}, "H16": {"Vzz_1e21_V_per_m2": 2.69, "asymmetry": 0.06, "isotope": "2H", "quadrupole_coupling_size_MHz": 0.186, "highest_NQR_line_MHz": 0.143}, "H17": {"Vzz_1e21_V_per_m2": 2.76, "asymmetry": 0.02, "isotope": "2H", "quadrupole_coupling_size_MHz": 0.191, "highest_NQR_line_MHz": 0.144}, "H18": {"Vzz_1e21_V_per_m2": 2.75, "asymmetry": 0.03, "isotope": "2H", "quadrupole_coupling_size_MHz": 0.19, "highest_NQR_line_MHz": 0.144}, "H19": {"Vzz_1e21_V_per_m2": 2.89, "asymmetry": 0.05, "isotope": "2H", "quadrupole_coupling_size_MHz": 0.2, "highest_NQR_line_MHz": 0.152}, "O1": {"Vzz_1e21_V_per_m2": 19.9, "asymmetry": 0.9, "isotope": "17O", "quadrupole_coupling_size_MHz": 12.3, "highest_NQR_line_MHz": 3.31}, "O2": {"Vzz_1e21_V_per_m2": -15.6, "asymmetry": 0.16, "isotope": "17O", "quadrupole_coupling_size_MHz": 9.67, "highest_NQR_line_MHz": 2.89}, "N1": {"Vzz_1e21_V_per_m2": -7.74, "asymmetry": 0.61, "Vzz_axis": "at 89° to its shortest bond (to O)", "isotope": "14N", "quadrupole_coupling_size_MHz": 3.82, "highest_NQR_line_MHz": 3.45}, "N2": {"Vzz_1e21_V_per_m2": -6.7, "asymmetry": 0.39, "Vzz_axis": "at 89° to the line to its nearest atom, an H", "isotope": "14N", "quadrupole_coupling_size_MHz": 3.31, "highest_NQR_line_MHz": 2.8}}}, "ground_state": {"method": "r²SCAN+rVV10", "program": "dft", "energy_above_hull_meV_per_atom": 173, "magnetic_order": "ferromagnetic", "kind_of_order_is_decided_in_this_method": false}, "notes_on_the_results": {"notes": ["By Löwdin's projections, N1's p orbital along the axis of Vzz holds 1.41 electrons, and the two across it 1.08 each on average; N2's p orbital along the axis of Vzz holds 1.58 electrons, and the two across it 1.24 each on average. These counts move charge from anions to cations, so they compare only between sites with like neighbours, and to about 0.03 electron. In our tests such counts followed large changes of a gradient, but not always those of about 10%.", "Where the asymmetry is near 1, Vzz's sign and axis say little.", "The remaining notes are on the crystal's structure and ground state.", "Its volume ends 8% smaller than in the measured structure from which it began. The calculation leaves out thermal and zero-point expansion.", "The magnetic order is undecided, since the lowest states are too close to rank with confidence.", "The gap depends on the order: in r²SCAN+rVV10 and on the same k-points, another state, with opposed spins and no net moment, has a gap that is 0.06 eV wider.", "Where a spin is spread over several atoms, as here, the gap in r²SCAN+rVV10 was typically about half of HSE06's in our tests."]}, "run_times": {"this_property": ["r²SCAN+rVV10 single point with electric field gradients (74 atoms, 60 k-points, spin-polarised): 82 s on 16 vCPUs (AMD EPYC).", "r²SCAN+rVV10 single point (74 atoms, 60 k-points, spin-polarised): 2.0 min on 16 vCPUs (AMD EPYC).", "Together these used 54 vCPU-minutes."]}}